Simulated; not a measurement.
{"formula": "Ca7RuN6", "space_group": "Pbcn", "property": "relaxed structure and formation energy", "method": {"name": "r²SCAN", "program": "dft", "known_error": "On compounds other than oxides and halides in our tests, it missed measured formation enthalpies by 0.06 eV per atom and volumes by 1.6% on average. Its competing phases and elements may have used any of our builds. Put on one zero, their energies agreed within 0.13 meV per atom in nine of ten, but about one magnetic run in fifty ended in another state."}, "notes": ["A learned potential took the relaxation's first steps, and DFT finished it. No distortion of lower symmetry was looked for, except any that an order of spins or orbitals brings, so the crystal may be unstable against one.", "The hull is built from a list of measured and predicted phases of these elements, in the same method. Most of those were relaxed by a learned potential and then loosely by DFT, which in a few left the potential's cell as it was.", "In our tests the cohesive energies of 22 transition metals missed by 0.4 eV per atom on average, and a compound carries its elements' errors in proportion.", "A label such as Ca1 counts that element's sites, in the structure's order.", "The formation energy is relative to fcc Ca, hcp Ru and N₂ molecules.", "Our list of phases has no other structure of this formula, so none was compared.", "The relaxed crystal is itself among the listed phases, one from the Materials Project."], "caution": "Some of these results are doubtful; see the notes after them.", "structure": {"cell": {"a": 10.9, "b": 6.195, "c": 13.232}, "sites": [["Ca", "4c", 0, 0.0639, 0.25], ["Ca", "8d", 0.0379, 0.2282, 0.5209], ["Ca", "8d", 0.2061, 0.398, 0.1119], ["Ca", "8d", 0.2253, 0.3661, 0.8709], ["Ru", "4c", 0, 0.5748, 0.25], ["N", "8d", 0.0376, 0.3966, 0.3638], ["N", "8d", 0.134, 0.2416, 0.7042], ["N", "8d", 0.1673, 0.0958, 0.9895]], "relaxed_in": "r²SCAN", "before_relaxation": {"source": "a calculated one from the Materials Project", "space_group": "Pbcn", "cell": {"a": 11.023, "b": 6.253, "c": 13.297}, "sites": [["Ca", "4c", 0, 0.0642, 0.25], ["Ca", "8d", 0.0366, 0.2282, 0.5208], ["Ca", "8d", 0.2074, 0.398, 0.1127], ["Ca", "8d", 0.2245, 0.3653, 0.8717], ["Ru", "4c", 0, 0.5744, 0.25], ["N", "8d", 0.0378, 0.3971, 0.364], ["N", "8d", 0.133, 0.2429, 0.7042], ["N", "8d", 0.1672, 0.0946, 0.99]]}}, "values": {"formation_energy_eV_per_atom": -0.8, "energy_above_hull_meV_per_atom": 100, "cohesive_energy_eV_per_atom": 4.34, "band_gap_eV": 0.48, "gap_is_direct": false, "least_direct_gap_eV": 0.55, "density_g_per_cm3": 3.46, "volume_Å3_per_atom": 15.96, "magnetic_order": "none", "dimensions_of_bonding": 3, "is_polar": false, "nearest_neighbours_Å": {"Ru–N": 1.91, "Ca–N": 2.3}, "neighbours": {"Ca1": "4 N (2 at 2.47 and 2 at 2.59 Å) [CaN₄, with angles of 74, 80, 124 and 131°]", "Ca2": "5 N at 2.33 to 2.90 Å [1 more N at 3.42 Å]", "Ca3": "5 N at 2.30 to 2.68 Å", "Ca4": "5 N (4 at 2.38 to 2.54 and 1 at 3.06 Å) and 1 Ru at 2.95 Å [1 more N at 3.55 Å]", "Ru": "4 N (2 at 1.91 and 2 at 1.95 Å) [RuN₄ tetrahedron, angles 105 to 115°]", "N1": "1 Ru at 1.91 Å and 6 Ca at 2.33 to 3.06 Å", "N2": "1 Ru at 1.95 Å and 5 Ca at 2.30 to 2.66 Å", "N3": "6 Ca at 2.38 to 2.51 Å"}, "shortest_distances_of_other_pairs_Å": {"Ca–Ca": 3.0}, "lowest_mixture_of_other_formulas": [{"formula": "Ca3RuN3", "space_group": "Cmcm", "share_of_atoms": 0.5, "formation_energy_eV_per_atom": -0.874, "structure_is_from": "Alexandria"}, {"formula": "Ca3N2", "space_group": "Ia-3", "share_of_atoms": 0.357, "formation_energy_eV_per_atom": -0.953, "structure_is_from": "the Materials Project"}, {"formula": "CaN", "space_group": "C2/m", "share_of_atoms": 0.143, "formation_energy_eV_per_atom": -0.856, "structure_is_by_analogy": true}], "energy_above_that_mixture_meV_per_atom": 100}, "notes_on_the_results": {"notes": ["With a gap as narrow as this crystal's, r²SCAN can put the wrong valley lowest, as it does in Ge.", "Through its 4 to 5 N, each Ca shares edges with 0 to 7 Ca and 1 to 2 Ru, and corners with 10 to 18 Ca (Ca–N–Ca 74 to 164°) and 0 to 1 Ru. Through its 4 N, Ru shares edges with 8 Ca, and corners with 6 Ca.", "No moments survive from a start with parallel spins.", "The band gap is indirect, from Γ to a point near k = (0.44, 0, 0). At their nearest, the two edges' k-points lie 0.26 Å⁻¹ apart. The least direct gap lies at a point near k = (0, 0.24, 0.11). Here k is in the reciprocal axes of the conventional cell.", "In r²SCAN, a gap as narrow as this crystal's is often half the real one, or less."]}, "run_times": {"relaxation_and_ground_state": ["The learned potential PET-MAD, first guess at the structure, which DFT may not use (56 atoms): 19 s on 4 vCPUs (Intel Xeon).", "r²SCAN single point, 2 runs (56 atoms): 60 s (54 k-points) and 91 s (12 k-points, spin-polarised) on 4 vCPUs (Intel Xeon 6975P-C).", "r²SCAN single point (56 atoms, 64 k-points): 16 s on 16 vCPUs (AMD EPYC).", "r²SCAN relaxation (56 atoms, 24 k-points, 7 steps): 5 s on one H100 GPU.", "r²SCAN single point with band energies, 2 runs (56 atoms, 45 k-points): 4 s (bands at 35 k-points) and 4 s (bands at 53 k-points) on one H100 GPU.", "r²SCAN single point with band energies (56 atoms, 45 k-points, bands at 18 k-points): 1.8 min on 4 vCPUs (Intel Xeon 6975P-C).", "Together these used 23 vCPU-minutes and 14 s of an H100."]}}